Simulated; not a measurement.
{"material": "amorphous Ge₁₉Te₄₄S₃₇", "nominal_atomic_percent": {"Ge": 19.0, "S": 37.0, "Te": 44.0}, "how_its_cells_were_made": "A learned potential (a NEP) cooled 6 melts of about 100 atoms (starting temperature 1200 K) at 0.7 K/ps, under 0.3 GPa, and another, PET-MAD, annealed them. VASP, in r²SCAN+rVV10 without spin, then relaxed each glass's atoms and volume at 0 K. The melts were cooled under a load, which was chosen to bring six trial glasses near their measured densities. So fast a quench leaves more disorder than a real glass has, and the composition may really crystallise or unmix.", "caution": "Some of these results are doubtful; see the notes after them.", "cell": "Number 5 of 6. One cell's values scatter about the glass's.", "atoms_in_the_cell": {"Ge": 19, "S": 37, "Te": 44}, "structure": {"method": "A learned potential's quench, last relaxed in r²SCAN+rVV10 by our DFT code.", "cubic_cell_side_angstrom": 14.705, "positions_angstrom": {"Ge": [[1.57, 13.87, 1.19], [5.85, 7.35, 8.85], [2.13, 10.44, 1.58], [2.28, 6.6, 8.36], [11.41, 5.11, 10.45], [11.54, 9.7, 13.29], [7.84, 12.4, 6.07], [4.56, 9.48, 3.74], [7.32, 13.78, 9.2], [13.69, 9.17, 0.54], [2.99, 11.93, 13.41], [5.49, 12.46, 11.89], [10.67, 8.43, 10.29], [14.27, 5.02, 6.76], [13.9, 7.42, 9.35], [10.36, 2.49, 11.47], [9.05, 11.39, 11.09], [4.12, 8.9, 6.5], [7.34, 11.59, 3.24]], "S": [[9.21, 13.46, 10.35], [4.89, 12.96, 13.98], [7.41, 6.88, 7.46], [2.77, 9.87, 14.23], [11.52, 9.67, 0.82], [6.69, 13.39, 4.38], [8.13, 10.44, 5.01], [12.7, 9.25, 9.83], [14.64, 10.69, 1.86], [3.53, 11.5, 11.28], [13.47, 7.12, 7.2], [4.77, 9.28, 8.56], [5.71, 14.29, 10.66], [1.22, 4.66, 8.24], [2.22, 7.71, 6.43], [12.76, 3.51, 6.93], [9.3, 9.94, 9.4], [1.31, 7.92, 9.9], [10.81, 4.44, 12.51], [14.41, 7.2, 1.27], [13.5, 5.73, 10.74], [10.3, 8.06, 12.46], [7.05, 10.86, 11.97], [6.65, 12.06, 7.96], [13.75, 9.47, 13.03], [5.77, 10.4, 2.14], [3.0, 12.41, 2.18], [10.11, 6.51, 9.34], [4.28, 5.72, 8.86], [10.77, 11.65, 12.5], [1.15, 13.11, 13.79], [6.58, 7.58, 10.95], [2.71, 8.68, 2.8], [3.95, 10.84, 5.41], [5.46, 7.88, 4.99], [10.98, 3.16, 9.42], [8.16, 2.0, 11.57]], "Te": [[13.95, 1.65, 3.63], [3.12, 2.97, 11.66], [9.48, 2.09, 4.12], [2.78, 1.45, 1.42], [11.33, 12.66, 4.4], [0.38, 12.39, 10.07], [7.81, 1.13, 7.78], [6.52, 3.7, 2.15], [10.0, 14.39, 1.77], [10.07, 13.65, 6.62], [13.12, 5.6, 14.65], [14.48, 10.29, 6.04], [10.33, 6.08, 1.18], [8.89, 1.35, 14.55], [5.72, 2.07, 4.82], [3.85, 6.32, 14.4], [7.66, 5.31, 13.8], [1.47, 0.79, 10.94], [11.89, 6.57, 3.46], [4.48, 0.94, 7.1], [12.17, 0.72, 12.06], [8.63, 12.08, 1.07], [14.0, 13.8, 2.5], [12.08, 10.05, 4.67], [7.2, 3.25, 9.72], [2.99, 3.84, 4.92], [4.0, 4.82, 2.02], [6.6, 7.62, 0.24], [13.8, 1.95, 10.13], [0.65, 12.91, 5.65], [0.57, 3.11, 0.79], [6.24, 1.4, 0.53], [0.5, 5.0, 4.32], [5.97, 5.34, 11.65], [9.3, 4.11, 6.22], [7.94, 7.06, 2.73], [1.94, 1.53, 6.11], [13.42, 0.34, 7.48], [12.72, 12.77, 8.77], [9.84, 6.83, 5.19], [6.49, 4.44, 6.21], [1.6, 4.59, 13.27], [11.62, 2.81, 2.56], [2.17, 12.48, 7.9]]}}, "density": {"method": "The volume that VASP's r²SCAN+rVV10 gave after the learned potential's quench.", "known_error": "It was about 4% under the measured density in 32 chalcogenide glasses and films.", "g_per_cm3": 4.27}, "thermal_conductivity": {"method": "Calculated by the harmonic theory of Allen and Feldman, in r²SCAN+rVV10 without spin, by our plane-wave PAW DFT code. That relaxed the cell's atoms again at its volume, to 0.003 eV/Å, and found its force constants by perturbation theory, at 300 eV and Γ. They were interpolated to 4×4×4 wavevectors, with the long-ranged forces of the Born charges. A mode's diffusivity sums its couplings to the others by the heat flux, and we gave that sum's delta function a Gaussian's standard deviation of 0.42 meV, which is four spacings of the lower half of the modes. The modes have Bose–Einstein statistics, and the structure is frozen at every temperature. Anharmonicity, the long free paths of sound waves, any electrons' heat and a film's interfaces are left out.", "known_error": "It usually reads low, and it failed its check on changes. For about 35 chalcogenide glasses and films at room temperature, it gave a median of about 0.75 of the measured value, and 0.6 to 1.15 for eight in ten. Most bulk selenides read about 0.7, as did Ge₂Sb₂Te₅, the best-measured film, while one laboratory's films and two Te-rich glasses mostly read high. It followed the changes among bulk Ge–Ga–Se glasses, but among like tellurides it did worse than assuming none. Other temperatures are unchecked, and many such glasses soften or crystallise below 600 K.", "at_300_k_w_per_m_k": 0.146, "along_x_y_and_z_at_300_k_w_per_m_k": [0.18, 0.119, 0.138], "by_temperature_w_per_m_k": {"100 K": 0.129, "150 K": 0.138, "200 K": 0.142, "250 K": 0.144, "300 K": 0.146, "400 K": 0.147, "500 K": 0.148, "600 K": 0.148}}, "dielectric_response": {"method": "Perturbation theory in r²SCAN+rVV10 by our DFT code, on one shifted k-point, with the ions' part from the harmonic modes at Γ. One soft mode can dominate that part in a cell.", "known_error": "These weren't checked against measurements, and defect levels in a quenched cell's gap can inflate them. In 99 chalcogenide cells the electronic constant was a median 6% above that of a method in VASP, and the static one 9%. In this cell, the program warned that the k-points may be too few for this response.", "electronic_dielectric_constant": 10.8, "static_dielectric_constant": 26.7, "mean_born_charges_e": {"Ge": 2.84, "S": -1.61, "Te": 0.12}}, "notes_on_the_results": {"caution": ["Some or all of this glass's cells have partly unmixed, into domains about as wide as a cell. So the values can depend on the cell's size, and needn't be a uniform glass's. "]}, "run_times": ["r²SCAN+rVV10 relaxation, perturbation theory with a field and Allen–Feldman sums in our DFT code (100 atoms): 928 s on 16 vCPUs (AMD EPYC)."]}